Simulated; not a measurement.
{"series": "interstitial F in a stack of amorphous Al₂O₃ on amorphous InGaZn₄O₇, by its depth at interface 1, amorphous InGaZn₄O₇ under amorphous Al₂O₃", "what_changes": "its depth, and with it the local bonds and strain, and the potential of any built-in field, which in a glass is an accident of this small cell", "about": "These values are gathered from the members' own records, and the series may have further members that aren't given here. A pair of members is compared in the methods that have both. The methods disagree on it if two put it in opposite orders, each by more than any stated margin, and it's otherwise too close to tell if one is within that margin. Signs are counted likewise. A percentage is null where the mean size is within the margin. Agreement between methods doesn't show that they're right.", "quantities": [{"quantity": "the formation energy of charge +1, in eV, with atoms exchanged with their elements and the Fermi level at the valence edge of amorphous InGaZn₄O₇", "methods_and_checks": ["Plane-wave PAW DFT, with waves that fade out about a cutoff of 510 eV and end at 561, the one k-point (¼, ¼, ¼) and 0.01 eV of Gaussian smearing. The meta-GGA r²SCAN and the screened hybrid HSE06 each relaxed all the atoms, at a fixed lattice. Each cell is a periodic stack of 200 to 350 atoms or so, and a charge's images are corrected for in a model of layered dielectrics. Each charge has the lowest form that a search found near that site with the charge kept at the defect. Where a level lies outside the stack's gap, one of its charges is only metastable, and may lie several eV over a form that gives its carrier to the bands. A layer's band edges are calculated apart, in the same functional on a k-mesh, and lined up by the potential at its inner atoms. They are the bulk material's, and lack a thin layer's confinement, though a monolayer's are those of the lone sheet. A crystal's have r²SCAN's shift from spin–orbit coupling, which nothing else has, and a glass's lie in the tails of its bands. Against 10 measured levels of dangling bonds at Si and SiC under SiO₂, HSE06 was 0.58 eV off on average (28% of the gap). That failed our check, as it did no better between like cases than predicting no change. On Si its +1/0 levels were on average 0.31 eV too low (28%), and its 0/−1 levels 0.13 eV too high (12%). On SiC those of a C adatom over a second-layer C, which may not be the measured centre, were 2.01 eV too high (62%). Against 46 measured levels of main-group defects in bulk crystals, placed in the middle of such stacks' channels, HSE06 gave a value for 43, and was 0.13 eV off on average (7% of the gap). That missed our marks, but beat predicting no change between like cases. Against 24 measured levels of transition metals placed likewise, HSE06 was 0.18 eV off on average (13% of the gap). That passed our check. Against 9 measured levels in insulators, which are less surely assigned, HSE06 gave a value for 7, and was 0.54 eV off on average (8% of the insulator's calculated gap), mostly too low. That missed our marks, but beat predicting no change between like cases. Against 36 measured valence offsets at insulators, HSE06 was 0.73 eV off on average (36% of their size), mostly too low. That missed our marks, but beat predicting no change between like cases. HSE06's isotropic hyperfine couplings were a median of 22% from 9 measured ones. That missed our marks, but beat predicting no change between like cases."], "members": [{"member": "7.0 Å into the amorphous InGaZn₄O₇ from interface 2, amorphous InGaZn₄O₇ over amorphous Al₂O₃ (started beside O90)", "note": "In HSE06's charge +1 the stack's own anions have bonded to each other (O92–O98), which takes two holes. A level that makes such a bond may be the stack's own, and the search reaches it beside only some defects. ", "HSE06": -3.47, "HISS": -4.22}, {"member": "0.3 Å into the amorphous Al₂O₃ from interface 1, amorphous InGaZn₄O₇ under amorphous Al₂O₃ (started beside O255)", "note": "In HSE06 these atoms have left their sites in the clean stack, by up to 2.1 Å: in charge +1, 0 and −1, O255. The energies and levels of such a charge include that rearrangement. In HSE06's charge +1 the stack has rebonded well beyond the defect, and an atom over 5 Å away has moved by over 1 Å. Its energy and levels include that rearrangement. In HSE06's charge +1 the stack's own anions have bonded to each other (O101–O228), which takes two holes. A level that makes such a bond may be the stack's own, and the search reaches it beside only some defects. In HSE06's charge +1, 0 and −1 the added atom has pushed one of the stack's own over 2 Å away. The place given is the added atom's, and the trap may lie several Å from it. In HSE06's charge +1, 0 and −1 the atoms that have moved or rebonded reach nearly or right across the cell, so that form may need its own periodic images. ", "HSE06": -1.7, "HISS": -2.48}, {"member": "2.3 Å into the amorphous Al₂O₃ from interface 1, amorphous InGaZn₄O₇ under amorphous Al₂O₃ (started beside O101)", "note": "In HSE06 these atoms have left their sites in the clean stack, by up to 2.1 Å: in charge +1, O101. The energies and levels of such a charge include that rearrangement. In HSE06's charge +1 the stack's own anions have bonded to each other (O101–O255), which takes two holes. A level that makes such a bond may be the stack's own, and the search reaches it beside only some defects. In HSE06's charge +1 the added atom has pushed one of the stack's own over 2 Å away. The place given is the added atom's, and the trap may lie several Å from it.", "HSE06": -2.06, "HISS": -2.81, "r²SCAN": -1.36}, {"member": "5.7 Å into the amorphous Al₂O₃ from interface 1, amorphous InGaZn₄O₇ under amorphous Al₂O₃ (started beside O250)", "note": "In HSE06 these atoms have left their sites in the clean stack, by up to 1.8 Å: in charge +1 and 0, O250. The energies and levels of such a charge include that rearrangement. In HSE06's charge +1 the stack's own anions have bonded to each other (O243–O250), which takes two holes. A level that makes such a bond may be the stack's own, and the search reaches it beside only some defects.", "HSE06": -1.6, "HISS": -2.3}]}, {"quantity": "the level +1/−1, in eV over the valence edge of amorphous InGaZn₄O₇", "methods_and_checks": ["Plane-wave PAW DFT, with waves that fade out about a cutoff of 510 eV and end at 561, the one k-point (¼, ¼, ¼) and 0.01 eV of Gaussian smearing. The meta-GGA r²SCAN and the screened hybrid HSE06 each relaxed all the atoms, at a fixed lattice. Each cell is a periodic stack of 200 to 350 atoms or so, and a charge's images are corrected for in a model of layered dielectrics. Each charge has the lowest form that a search found near that site with the charge kept at the defect. Where a level lies outside the stack's gap, one of its charges is only metastable, and may lie several eV over a form that gives its carrier to the bands. A layer's band edges are calculated apart, in the same functional on a k-mesh, and lined up by the potential at its inner atoms. They are the bulk material's, and lack a thin layer's confinement, though a monolayer's are those of the lone sheet. A crystal's have r²SCAN's shift from spin–orbit coupling, which nothing else has, and a glass's lie in the tails of its bands. Against 10 measured levels of dangling bonds at Si and SiC under SiO₂, HSE06 was 0.58 eV off on average (28% of the gap). That failed our check, as it did no better between like cases than predicting no change. On Si its +1/0 levels were on average 0.31 eV too low (28%), and its 0/−1 levels 0.13 eV too high (12%). On SiC those of a C adatom over a second-layer C, which may not be the measured centre, were 2.01 eV too high (62%). Against 46 measured levels of main-group defects in bulk crystals, placed in the middle of such stacks' channels, HSE06 gave a value for 43, and was 0.13 eV off on average (7% of the gap). That missed our marks, but beat predicting no change between like cases. Against 24 measured levels of transition metals placed likewise, HSE06 was 0.18 eV off on average (13% of the gap). That passed our check. Against 9 measured levels in insulators, which are less surely assigned, HSE06 gave a value for 7, and was 0.54 eV off on average (8% of the insulator's calculated gap), mostly too low. That missed our marks, but beat predicting no change between like cases. Against 36 measured valence offsets at insulators, HSE06 was 0.73 eV off on average (36% of their size), mostly too low. That missed our marks, but beat predicting no change between like cases. HSE06's isotropic hyperfine couplings were a median of 22% from 9 measured ones. That missed our marks, but beat predicting no change between like cases."], "members": [{"member": "in charge +1, 7.0 Å into the amorphous InGaZn₄O₇ from interface 2, amorphous InGaZn₄O₇ over amorphous Al₂O₃; in charge −1, 7.0 Å into the amorphous InGaZn₄O₇ from interface 1, amorphous InGaZn₄O₇ under amorphous Al₂O₃ (started beside O90)", "note": "In HSE06's charge +1 the stack's own anions have bonded to each other (O92–O98), which takes two holes. A level that makes such a bond may be the stack's own, and the search reaches it beside only some defects. ", "HSE06": 1.28, "HISS": 1.76, "TASK": 0.11}, {"member": "in charge +1, 0.3 Å into the amorphous Al₂O₃ from interface 1, amorphous InGaZn₄O₇ under amorphous Al₂O₃; in charge −1, 0.1 Å into the amorphous Al₂O₃ from interface 1, amorphous InGaZn₄O₇ under amorphous Al₂O₃ (started beside O255)", "note": "In HSE06 these atoms have left their sites in the clean stack, by up to 2.1 Å: in charge +1, 0 and −1, O255. The energies and levels of such a charge include that rearrangement. In HSE06's charge +1 the stack has rebonded well beyond the defect, and an atom over 5 Å away has moved by over 1 Å. Its energy and levels include that rearrangement. In HSE06's charge +1 the stack's own anions have bonded to each other (O101–O228), which takes two holes. A level that makes such a bond may be the stack's own, and the search reaches it beside only some defects. In HSE06's charge +1, 0 and −1 the added atom has pushed one of the stack's own over 2 Å away. The place given is the added atom's, and the trap may lie several Å from it. In HSE06's charge +1, 0 and −1 the atoms that have moved or rebonded reach nearly or right across the cell, so that form may need its own periodic images. ", "HSE06": 0.77, "HISS": 1.25, "TASK": -0.32, "r²SCAN": -0.13}, {"member": "in charge +1, 2.3 Å into the amorphous Al₂O₃ from interface 1, amorphous InGaZn₄O₇ under amorphous Al₂O₃; in charge −1, 3.7 Å into the amorphous Al₂O₃ from interface 1, amorphous InGaZn₄O₇ under amorphous Al₂O₃ (started beside O101)", "note": "In HSE06 these atoms have left their sites in the clean stack, by up to 2.1 Å: in charge +1, O101. The energies and levels of such a charge include that rearrangement. In HSE06's charge +1 the stack's own anions have bonded to each other (O101–O255), which takes two holes. A level that makes such a bond may be the stack's own, and the search reaches it beside only some defects. In HSE06's charge +1 the added atom has pushed one of the stack's own over 2 Å away. The place given is the added atom's, and the trap may lie several Å from it.", "HSE06": 0.9, "HISS": 1.44, "r²SCAN": -0.02}, {"member": "in charge +1, 5.7 Å into the amorphous Al₂O₃ from interface 1, amorphous InGaZn₄O₇ under amorphous Al₂O₃; in charge −1, 4.6 Å into the amorphous Al₂O₃ from interface 2, amorphous InGaZn₄O₇ over amorphous Al₂O₃ (started beside O250)", "note": "In HSE06 these atoms have left their sites in the clean stack, by up to 1.8 Å: in charge +1 and 0, O250. The energies and levels of such a charge include that rearrangement. In HSE06's charge +1 the stack's own anions have bonded to each other (O243–O250), which takes two holes. A level that makes such a bond may be the stack's own, and the search reaches it beside only some defects.", "HSE06": 0.97, "HISS": 1.44, "TASK": -0.14}]}, {"quantity": "the level +1/0, in eV over the valence edge of amorphous InGaZn₄O₇", "methods_and_checks": ["Plane-wave PAW DFT, with waves that fade out about a cutoff of 510 eV and end at 561, the one k-point (¼, ¼, ¼) and 0.01 eV of Gaussian smearing. The meta-GGA r²SCAN and the screened hybrid HSE06 each relaxed all the atoms, at a fixed lattice. Each cell is a periodic stack of 200 to 350 atoms or so, and a charge's images are corrected for in a model of layered dielectrics. Each charge has the lowest form that a search found near that site with the charge kept at the defect. Where a level lies outside the stack's gap, one of its charges is only metastable, and may lie several eV over a form that gives its carrier to the bands. A layer's band edges are calculated apart, in the same functional on a k-mesh, and lined up by the potential at its inner atoms. They are the bulk material's, and lack a thin layer's confinement, though a monolayer's are those of the lone sheet. A crystal's have r²SCAN's shift from spin–orbit coupling, which nothing else has, and a glass's lie in the tails of its bands. Against 10 measured levels of dangling bonds at Si and SiC under SiO₂, HSE06 was 0.58 eV off on average (28% of the gap). That failed our check, as it did no better between like cases than predicting no change. On Si its +1/0 levels were on average 0.31 eV too low (28%), and its 0/−1 levels 0.13 eV too high (12%). On SiC those of a C adatom over a second-layer C, which may not be the measured centre, were 2.01 eV too high (62%). Against 46 measured levels of main-group defects in bulk crystals, placed in the middle of such stacks' channels, HSE06 gave a value for 43, and was 0.13 eV off on average (7% of the gap). That missed our marks, but beat predicting no change between like cases. Against 24 measured levels of transition metals placed likewise, HSE06 was 0.18 eV off on average (13% of the gap). That passed our check. Against 9 measured levels in insulators, which are less surely assigned, HSE06 gave a value for 7, and was 0.54 eV off on average (8% of the insulator's calculated gap), mostly too low. That missed our marks, but beat predicting no change between like cases. Against 36 measured valence offsets at insulators, HSE06 was 0.73 eV off on average (36% of their size), mostly too low. That missed our marks, but beat predicting no change between like cases. HSE06's isotropic hyperfine couplings were a median of 22% from 9 measured ones. That missed our marks, but beat predicting no change between like cases."], "members": [{"member": "in charge +1, 7.0 Å into the amorphous InGaZn₄O₇ from interface 2, amorphous InGaZn₄O₇ over amorphous Al₂O₃; in charge 0, 7.0 Å into the amorphous InGaZn₄O₇ from interface 1, amorphous InGaZn₄O₇ under amorphous Al₂O₃ (started beside O90)", "note": "In HSE06 these two charges are never the lowest together. In HSE06's charge +1 the stack's own anions have bonded to each other (O92–O98), which takes two holes. A level that makes such a bond may be the stack's own, and the search reaches it beside only some defects. ", "HSE06": 1.67, "HISS": 2.23, "TASK": 0.2}, {"member": "in charge +1, 0.3 Å into the amorphous Al₂O₃ from interface 1, amorphous InGaZn₄O₇ under amorphous Al₂O₃; in charge 0, 0.1 Å into the amorphous Al₂O₃ from interface 1, amorphous InGaZn₄O₇ under amorphous Al₂O₃ (started beside O255)", "note": "In HSE06 these two charges are never the lowest together. In HSE06 these atoms have left their sites in the clean stack, by up to 2.1 Å: in charge +1, 0 and −1, O255. The energies and levels of such a charge include that rearrangement. In HSE06's charge +1 the stack has rebonded well beyond the defect, and an atom over 5 Å away has moved by over 1 Å. Its energy and levels include that rearrangement. In HSE06's charge +1 the stack's own anions have bonded to each other (O101–O228), which takes two holes. A level that makes such a bond may be the stack's own, and the search reaches it beside only some defects. In HSE06's charge +1, 0 and −1 the added atom has pushed one of the stack's own over 2 Å away. The place given is the added atom's, and the trap may lie several Å from it. In HSE06's charge +1, 0 and −1 the atoms that have moved or rebonded reach nearly or right across the cell, so that form may need its own periodic images. ", "HSE06": 0.94, "HISS": 1.46, "TASK": -0.27, "r²SCAN": -0.34}, {"member": "in charge +1, 2.3 Å into the amorphous Al₂O₃ from interface 1, amorphous InGaZn₄O₇ under amorphous Al₂O₃; in charge 0, 3.7 Å into the amorphous Al₂O₃ from interface 1, amorphous InGaZn₄O₇ under amorphous Al₂O₃ (started beside O101)", "note": "In HSE06 these two charges are never the lowest together. In HSE06 these atoms have left their sites in the clean stack, by up to 2.1 Å: in charge +1, O101. The energies and levels of such a charge include that rearrangement. In HSE06's charge +1 the stack's own anions have bonded to each other (O101–O255), which takes two holes. A level that makes such a bond may be the stack's own, and the search reaches it beside only some defects. In HSE06's charge +1 the added atom has pushed one of the stack's own over 2 Å away. The place given is the added atom's, and the trap may lie several Å from it.", "HSE06": 1.23, "HISS": 1.85, "TASK": -0.13}, {"member": "in charge +1, 5.7 Å into the amorphous Al₂O₃ from interface 1, amorphous InGaZn₄O₇ under amorphous Al₂O₃; in charge 0, 5.3 Å into the amorphous Al₂O₃ from interface 1, amorphous InGaZn₄O₇ under amorphous Al₂O₃ (started beside O250)", "note": "In HSE06 these two charges are never the lowest together. In HSE06 these atoms have left their sites in the clean stack, by up to 1.8 Å: in charge +1 and 0, O250. The energies and levels of such a charge include that rearrangement. In HSE06's charge +1 the stack's own anions have bonded to each other (O243–O250), which takes two holes. A level that makes such a bond may be the stack's own, and the search reaches it beside only some defects.", "HSE06": 0.99, "HISS": 1.44, "TASK": -0.06}], "agreement": {"margin": 0.05, "HISS against HSE06": {"on_each_member's_sign": {"agree": 4, "disagree": 0}, "on_each_pair's_order": {"agree": 5, "disagree": 0, "too_close_to_tell": 1}, "mean_difference": 0.538, "mean_absolute_difference_as_percent_of_the_mean_size": 44.5, "mean_absolute_difference_in_changes_between_members_as_percent_of_their_mean_size": 22.6}, "TASK against HSE06": {"on_each_member's_sign": {"agree": 1, "disagree": 3}, "on_each_pair's_order": {"agree": 4, "disagree": 1, "too_close_to_tell": 1}, "mean_difference": -1.27, "mean_absolute_difference_as_percent_of_the_mean_size": 105.4, "mean_absolute_difference_in_changes_between_members_as_percent_of_their_mean_size": 58.0}}}, {"quantity": "the formation energy of charge −1, in eV, with atoms exchanged with their elements and the Fermi level at the valence edge of amorphous InGaZn₄O₇", "methods_and_checks": ["Plane-wave PAW DFT, with waves that fade out about a cutoff of 510 eV and end at 561, the one k-point (¼, ¼, ¼) and 0.01 eV of Gaussian smearing. The meta-GGA r²SCAN and the screened hybrid HSE06 each relaxed all the atoms, at a fixed lattice. Each cell is a periodic stack of 200 to 350 atoms or so, and a charge's images are corrected for in a model of layered dielectrics. Each charge has the lowest form that a search found near that site with the charge kept at the defect. Where a level lies outside the stack's gap, one of its charges is only metastable, and may lie several eV over a form that gives its carrier to the bands. A layer's band edges are calculated apart, in the same functional on a k-mesh, and lined up by the potential at its inner atoms. They are the bulk material's, and lack a thin layer's confinement, though a monolayer's are those of the lone sheet. A crystal's have r²SCAN's shift from spin–orbit coupling, which nothing else has, and a glass's lie in the tails of its bands. Against 10 measured levels of dangling bonds at Si and SiC under SiO₂, HSE06 was 0.58 eV off on average (28% of the gap). That failed our check, as it did no better between like cases than predicting no change. On Si its +1/0 levels were on average 0.31 eV too low (28%), and its 0/−1 levels 0.13 eV too high (12%). On SiC those of a C adatom over a second-layer C, which may not be the measured centre, were 2.01 eV too high (62%). Against 46 measured levels of main-group defects in bulk crystals, placed in the middle of such stacks' channels, HSE06 gave a value for 43, and was 0.13 eV off on average (7% of the gap). That missed our marks, but beat predicting no change between like cases. Against 24 measured levels of transition metals placed likewise, HSE06 was 0.18 eV off on average (13% of the gap). That passed our check. Against 9 measured levels in insulators, which are less surely assigned, HSE06 gave a value for 7, and was 0.54 eV off on average (8% of the insulator's calculated gap), mostly too low. That missed our marks, but beat predicting no change between like cases. Against 36 measured valence offsets at insulators, HSE06 was 0.73 eV off on average (36% of their size), mostly too low. That missed our marks, but beat predicting no change between like cases. HSE06's isotropic hyperfine couplings were a median of 22% from 9 measured ones. That missed our marks, but beat predicting no change between like cases."], "members": [{"member": "7.0 Å into the amorphous InGaZn₄O₇ from interface 1, amorphous InGaZn₄O₇ under amorphous Al₂O₃ (started beside O90)", "note": "In HSE06's charge +1 the stack's own anions have bonded to each other (O92–O98), which takes two holes. A level that makes such a bond may be the stack's own, and the search reaches it beside only some defects. ", "HSE06": -0.91, "HISS": -0.69, "r²SCAN": -2.06}, {"member": "0.1 Å into the amorphous Al₂O₃ from interface 1, amorphous InGaZn₄O₇ under amorphous Al₂O₃ (started beside O255)", "note": "In HSE06 these atoms have left their sites in the clean stack, by up to 2.1 Å: in charge +1, 0 and −1, O255. The energies and levels of such a charge include that rearrangement. In HSE06's charge +1 the stack has rebonded well beyond the defect, and an atom over 5 Å away has moved by over 1 Å. Its energy and levels include that rearrangement. In HSE06's charge +1 the stack's own anions have bonded to each other (O101–O228), which takes two holes. A level that makes such a bond may be the stack's own, and the search reaches it beside only some defects. In HSE06's charge +1, 0 and −1 the added atom has pushed one of the stack's own over 2 Å away. The place given is the added atom's, and the trap may lie several Å from it. In HSE06's charge +1, 0 and −1 the atoms that have moved or rebonded reach nearly or right across the cell, so that form may need its own periodic images. ", "HSE06": -0.16, "HISS": 0.03, "r²SCAN": -1.22}, {"member": "0.2 Å into the amorphous Al₂O₃ from interface 1, amorphous InGaZn₄O₇ under amorphous Al₂O₃ (started beside O123)", "note": "In HSE06 these atoms have left their sites in the clean stack, by up to 2.4 Å: in charge +3, O228. The energies and levels of such a charge include that rearrangement. In HSE06's charge +3 the stack has rebonded well beyond the defect, and an atom over 5 Å away has moved by over 1 Å. Its energy and levels include that rearrangement. In HSE06's charge +3 the stack's own anions have bonded to each other (O216–O228 and O228–O232), which takes two holes. A level that makes such a bond may be the stack's own, and the search reaches it beside only some defects. In HSE06's charge +3 the added atom has pushed one of the stack's own over 2 Å away. The place given is the added atom's, and the trap may lie several Å from it. In HSE06's charge +3 the atoms that have moved or rebonded reach nearly or right across the cell, so that form may need its own periodic images. ", "r²SCAN": -0.5}, {"member": "0.9 Å into the amorphous Al₂O₃ from interface 1, amorphous InGaZn₄O₇ under amorphous Al₂O₃ (started beside O215)", "note": "A cell of twice the area moves HSE06's energy of charge −1 by +0.19 eV, so the values aren't converged to better than that.", "HSE06": -0.29, "HISS": -0.09, "r²SCAN": -1.32}, {"member": "3.7 Å into the amorphous Al₂O₃ from interface 1, amorphous InGaZn₄O₇ under amorphous Al₂O₃ (started beside O101)", "note": "In HSE06 these atoms have left their sites in the clean stack, by up to 2.1 Å: in charge +1, O101. The energies and levels of such a charge include that rearrangement. In HSE06's charge +1 the stack's own anions have bonded to each other (O101–O255), which takes two holes. A level that makes such a bond may be the stack's own, and the search reaches it beside only some defects. In HSE06's charge +1 the added atom has pushed one of the stack's own over 2 Å away. The place given is the added atom's, and the trap may lie several Å from it.", "HSE06": -0.26, "HISS": 0.07, "r²SCAN": -1.4}, {"member": "4.6 Å into the amorphous Al₂O₃ from interface 2, amorphous InGaZn₄O₇ over amorphous Al₂O₃ (started beside O250)", "note": "In HSE06 these atoms have left their sites in the clean stack, by up to 1.8 Å: in charge +1 and 0, O250. The energies and levels of such a charge include that rearrangement. In HSE06's charge +1 the stack's own anions have bonded to each other (O243–O250), which takes two holes. A level that makes such a bond may be the stack's own, and the search reaches it beside only some defects.", "HSE06": 0.33, "HISS": 0.58, "r²SCAN": -0.81}]}, {"quantity": "the level 0/−1, in eV over the valence edge of amorphous InGaZn₄O₇", "methods_and_checks": ["Plane-wave PAW DFT, with waves that fade out about a cutoff of 510 eV and end at 561, the one k-point (¼, ¼, ¼) and 0.01 eV of Gaussian smearing. The meta-GGA r²SCAN and the screened hybrid HSE06 each relaxed all the atoms, at a fixed lattice. Each cell is a periodic stack of 200 to 350 atoms or so, and a charge's images are corrected for in a model of layered dielectrics. Each charge has the lowest form that a search found near that site with the charge kept at the defect. Where a level lies outside the stack's gap, one of its charges is only metastable, and may lie several eV over a form that gives its carrier to the bands. A layer's band edges are calculated apart, in the same functional on a k-mesh, and lined up by the potential at its inner atoms. They are the bulk material's, and lack a thin layer's confinement, though a monolayer's are those of the lone sheet. A crystal's have r²SCAN's shift from spin–orbit coupling, which nothing else has, and a glass's lie in the tails of its bands. Against 10 measured levels of dangling bonds at Si and SiC under SiO₂, HSE06 was 0.58 eV off on average (28% of the gap). That failed our check, as it did no better between like cases than predicting no change. On Si its +1/0 levels were on average 0.31 eV too low (28%), and its 0/−1 levels 0.13 eV too high (12%). On SiC those of a C adatom over a second-layer C, which may not be the measured centre, were 2.01 eV too high (62%). Against 46 measured levels of main-group defects in bulk crystals, placed in the middle of such stacks' channels, HSE06 gave a value for 43, and was 0.13 eV off on average (7% of the gap). That missed our marks, but beat predicting no change between like cases. Against 24 measured levels of transition metals placed likewise, HSE06 was 0.18 eV off on average (13% of the gap). That passed our check. Against 9 measured levels in insulators, which are less surely assigned, HSE06 gave a value for 7, and was 0.54 eV off on average (8% of the insulator's calculated gap), mostly too low. That missed our marks, but beat predicting no change between like cases. Against 36 measured valence offsets at insulators, HSE06 was 0.73 eV off on average (36% of their size), mostly too low. That missed our marks, but beat predicting no change between like cases. HSE06's isotropic hyperfine couplings were a median of 22% from 9 measured ones. That missed our marks, but beat predicting no change between like cases."], "members": [{"member": "in charge 0, 7.0 Å into the amorphous InGaZn₄O₇ from interface 1, amorphous InGaZn₄O₇ under amorphous Al₂O₃; in charge −1, 7.0 Å into the amorphous InGaZn₄O₇ from interface 1, amorphous InGaZn₄O₇ under amorphous Al₂O₃ (started beside O90)", "note": "In HSE06 these two charges are never the lowest together. In HSE06's charge +1 the stack's own anions have bonded to each other (O92–O98), which takes two holes. A level that makes such a bond may be the stack's own, and the search reaches it beside only some defects. ", "HSE06": 0.89, "HISS": 1.3, "TASK": 0.02}, {"member": "in charge 0, 0.1 Å into the amorphous Al₂O₃ from interface 1, amorphous InGaZn₄O₇ under amorphous Al₂O₃; in charge −1, 0.1 Å into the amorphous Al₂O₃ from interface 1, amorphous InGaZn₄O₇ under amorphous Al₂O₃ (started beside O255)", "note": "In HSE06 these two charges are never the lowest together. In HSE06 these atoms have left their sites in the clean stack, by up to 2.1 Å: in charge +1, 0 and −1, O255. The energies and levels of such a charge include that rearrangement. In HSE06's charge +1 the stack has rebonded well beyond the defect, and an atom over 5 Å away has moved by over 1 Å. Its energy and levels include that rearrangement. In HSE06's charge +1 the stack's own anions have bonded to each other (O101–O228), which takes two holes. A level that makes such a bond may be the stack's own, and the search reaches it beside only some defects. In HSE06's charge +1, 0 and −1 the added atom has pushed one of the stack's own over 2 Å away. The place given is the added atom's, and the trap may lie several Å from it. In HSE06's charge +1, 0 and −1 the atoms that have moved or rebonded reach nearly or right across the cell, so that form may need its own periodic images. ", "HSE06": 0.61, "HISS": 1.05, "TASK": -0.36, "r²SCAN": 0.08}, {"member": "in charge 0, 0.3 Å into the amorphous Al₂O₃ from interface 1, amorphous InGaZn₄O₇ under amorphous Al₂O₃; in charge −1, 0.2 Å into the amorphous Al₂O₃ from interface 1, amorphous InGaZn₄O₇ under amorphous Al₂O₃ (started beside O123)", "note": "In HSE06 these atoms have left their sites in the clean stack, by up to 2.4 Å: in charge +3, O228. The energies and levels of such a charge include that rearrangement. In HSE06's charge +3 the stack has rebonded well beyond the defect, and an atom over 5 Å away has moved by over 1 Å. Its energy and levels include that rearrangement. In HSE06's charge +3 the stack's own anions have bonded to each other (O216–O228 and O228–O232), which takes two holes. A level that makes such a bond may be the stack's own, and the search reaches it beside only some defects. In HSE06's charge +3 the added atom has pushed one of the stack's own over 2 Å away. The place given is the added atom's, and the trap may lie several Å from it. In HSE06's charge +3 the atoms that have moved or rebonded reach nearly or right across the cell, so that form may need its own periodic images. ", "HISS": 1.29, "TASK": -0.01, "r²SCAN": 0.15}, {"member": "in charge 0, 3.7 Å into the amorphous Al₂O₃ from interface 1, amorphous InGaZn₄O₇ under amorphous Al₂O₃; in charge −1, 3.7 Å into the amorphous Al₂O₃ from interface 1, amorphous InGaZn₄O₇ under amorphous Al₂O₃ (started beside O101)", "note": "In HSE06 these two charges are never the lowest together. In HSE06 these atoms have left their sites in the clean stack, by up to 2.1 Å: in charge +1, O101. The energies and levels of such a charge include that rearrangement. In HSE06's charge +1 the stack's own anions have bonded to each other (O101–O255), which takes two holes. A level that makes such a bond may be the stack's own, and the search reaches it beside only some defects. In HSE06's charge +1 the added atom has pushed one of the stack's own over 2 Å away. The place given is the added atom's, and the trap may lie several Å from it.", "HSE06": 0.57, "HISS": 1.03, "TASK": -0.33}, {"member": "in charge 0, 5.3 Å into the amorphous Al₂O₃ from interface 1, amorphous InGaZn₄O₇ under amorphous Al₂O₃; in charge −1, 4.6 Å into the amorphous Al₂O₃ from interface 2, amorphous InGaZn₄O₇ over amorphous Al₂O₃ (started beside O250)", "note": "In HSE06 these two charges are never the lowest together. In HSE06 these atoms have left their sites in the clean stack, by up to 1.8 Å: in charge +1 and 0, O250. The energies and levels of such a charge include that rearrangement. In HSE06's charge +1 the stack's own anions have bonded to each other (O243–O250), which takes two holes. A level that makes such a bond may be the stack's own, and the search reaches it beside only some defects.", "HSE06": 0.94, "HISS": 1.44, "TASK": -0.22, "r²SCAN": 0.13}]}, {"quantity": "the formation energy of charge 0, in eV, with atoms exchanged with their elements", "methods_and_checks": ["Plane-wave PAW DFT, with waves that fade out about a cutoff of 510 eV and end at 561, the one k-point (¼, ¼, ¼) and 0.01 eV of Gaussian smearing. The meta-GGA r²SCAN and the screened hybrid HSE06 each relaxed all the atoms, at a fixed lattice. Each cell is a periodic stack of 200 to 350 atoms or so, and a charge's images are corrected for in a model of layered dielectrics. Each charge has the lowest form that a search found near that site with the charge kept at the defect. Where a level lies outside the stack's gap, one of its charges is only metastable, and may lie several eV over a form that gives its carrier to the bands. A layer's band edges are calculated apart, in the same functional on a k-mesh, and lined up by the potential at its inner atoms. They are the bulk material's, and lack a thin layer's confinement, though a monolayer's are those of the lone sheet. A crystal's have r²SCAN's shift from spin–orbit coupling, which nothing else has, and a glass's lie in the tails of its bands. Against 10 measured levels of dangling bonds at Si and SiC under SiO₂, HSE06 was 0.58 eV off on average (28% of the gap). That failed our check, as it did no better between like cases than predicting no change. On Si its +1/0 levels were on average 0.31 eV too low (28%), and its 0/−1 levels 0.13 eV too high (12%). On SiC those of a C adatom over a second-layer C, which may not be the measured centre, were 2.01 eV too high (62%). Against 46 measured levels of main-group defects in bulk crystals, placed in the middle of such stacks' channels, HSE06 gave a value for 43, and was 0.13 eV off on average (7% of the gap). That missed our marks, but beat predicting no change between like cases. Against 24 measured levels of transition metals placed likewise, HSE06 was 0.18 eV off on average (13% of the gap). That passed our check. Against 9 measured levels in insulators, which are less surely assigned, HSE06 gave a value for 7, and was 0.54 eV off on average (8% of the insulator's calculated gap), mostly too low. That missed our marks, but beat predicting no change between like cases. Against 36 measured valence offsets at insulators, HSE06 was 0.73 eV off on average (36% of their size), mostly too low. That missed our marks, but beat predicting no change between like cases. HSE06's isotropic hyperfine couplings were a median of 22% from 9 measured ones. That missed our marks, but beat predicting no change between like cases."], "members": [{"member": "7.0 Å into the amorphous InGaZn₄O₇ from interface 1, amorphous InGaZn₄O₇ under amorphous Al₂O₃ (started beside O90)", "note": "In HSE06's charge +1 the stack's own anions have bonded to each other (O92–O98), which takes two holes. A level that makes such a bond may be the stack's own, and the search reaches it beside only some defects. ", "HSE06": -1.8, "HISS": -1.99}, {"member": "0.1 Å into the amorphous Al₂O₃ from interface 1, amorphous InGaZn₄O₇ under amorphous Al₂O₃ (started beside O255)", "note": "In HSE06 these atoms have left their sites in the clean stack, by up to 2.1 Å: in charge +1, 0 and −1, O255. The energies and levels of such a charge include that rearrangement. In HSE06's charge +1 the stack has rebonded well beyond the defect, and an atom over 5 Å away has moved by over 1 Å. Its energy and levels include that rearrangement. In HSE06's charge +1 the stack's own anions have bonded to each other (O101–O228), which takes two holes. A level that makes such a bond may be the stack's own, and the search reaches it beside only some defects. In HSE06's charge +1, 0 and −1 the added atom has pushed one of the stack's own over 2 Å away. The place given is the added atom's, and the trap may lie several Å from it. In HSE06's charge +1, 0 and −1 the atoms that have moved or rebonded reach nearly or right across the cell, so that form may need its own periodic images. ", "HSE06": -0.77, "HISS": -1.02, "r²SCAN": -1.3}, {"member": "0.3 Å into the amorphous Al₂O₃ from interface 1, amorphous InGaZn₄O₇ under amorphous Al₂O₃ (started beside O123)", "note": "In HSE06 these atoms have left their sites in the clean stack, by up to 2.4 Å: in charge +3, O228. The energies and levels of such a charge include that rearrangement. In HSE06's charge +3 the stack has rebonded well beyond the defect, and an atom over 5 Å away has moved by over 1 Å. Its energy and levels include that rearrangement. In HSE06's charge +3 the stack's own anions have bonded to each other (O216–O228 and O228–O232), which takes two holes. A level that makes such a bond may be the stack's own, and the search reaches it beside only some defects. In HSE06's charge +3 the added atom has pushed one of the stack's own over 2 Å away. The place given is the added atom's, and the trap may lie several Å from it. In HSE06's charge +3 the atoms that have moved or rebonded reach nearly or right across the cell, so that form may need its own periodic images. ", "HISS": -0.4}, {"member": "3.7 Å into the amorphous Al₂O₃ from interface 1, amorphous InGaZn₄O₇ under amorphous Al₂O₃ (started beside O101)", "note": "In HSE06 these atoms have left their sites in the clean stack, by up to 2.1 Å: in charge +1, O101. The energies and levels of such a charge include that rearrangement. In HSE06's charge +1 the stack's own anions have bonded to each other (O101–O255), which takes two holes. A level that makes such a bond may be the stack's own, and the search reaches it beside only some defects. In HSE06's charge +1 the added atom has pushed one of the stack's own over 2 Å away. The place given is the added atom's, and the trap may lie several Å from it.", "HSE06": -0.84}, {"member": "5.3 Å into the amorphous Al₂O₃ from interface 1, amorphous InGaZn₄O₇ under amorphous Al₂O₃ (started beside O250)", "note": "In HSE06 these atoms have left their sites in the clean stack, by up to 1.8 Å: in charge +1 and 0, O250. The energies and levels of such a charge include that rearrangement. In HSE06's charge +1 the stack's own anions have bonded to each other (O243–O250), which takes two holes. A level that makes such a bond may be the stack's own, and the search reaches it beside only some defects.", "HSE06": -0.61, "HISS": -0.86, "r²SCAN": -0.93}]}]}